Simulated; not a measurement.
{"formula": "AcIrAsO", "space_group": "P4/nmm", "property": "optical response and colour of a metal", "method": {"name": "r²SCAN", "program": "dft", "known_error": "In our tests on 21 metals, its reflectance near 633 nm missed the measured one by 4 percentage points in the median, but by 19 to 28 in copper, TiN and AuAl₂, and in an earlier test by 38 in VN."}, "notes": ["The spectrum is that of independent particles, without local fields or spin–orbit coupling. The free electrons' damping isn't calculated, but taken as 0.1 eV. The transitions between bands are smeared by 0.1 eV, and their lifetimes, which would smooth peaks and dips, are left out.", "A reflectance is a flat surface's at normal incidence, and the colour is that of its mirror reflection in daylight. They and ε are means over polarisations. The film is free-standing and has that mean ε, and the sunlight is AM1.5G. The sphere is far smaller than the wavelength, and a value for a range is a mean over photon energy. The dip is the lowest clear local minimum from 390 to 750 nm, and its place is only rough.", "The lowest plasmon is taken as the first energy at which ε₁ rises through zero with an ε₂ under 2, or under 5 if that zero is sharp. The strongest peak of energy loss can lie far higher. Over 8 eV ε₁ often grazes zero, so the plasmon can be many eV wide, and another zero could have counted. Its energy hasn't been tested against measurement."], "values": {"unscreened_plasma_energy_of_free_electrons_eV": 3.14, "least_unscreened_plasma_energy_over_polarisations_eV": 0.76, "polarisation_of_plasmon_and_onset": "across c", "lowest_plasmon_eV": 14.68, "interband_onset_eV": 0.33, "reflectance_percent": {"450 nm": 32, "550 nm": 35, "633 nm": 28, "650 nm": 27}, "permittivity_at_633_nm": {"ε1": 8.1, "ε2": 4.0}, "dip_in_reflectance": {"wavelength_nm": 670, "reflectance_percent": 27}, "interband_ε2": {"0.5 eV": 3.5, "0.75 eV": 4.4, "1 eV": 4.5, "1.25 eV": 6.7, "1.5 eV": 6.0, "2 eV": 4.0, "3 eV": 5.7, "5 eV": 5.8}, "colour_CIELAB": {"L*": 64, "a*": -7, "b*": 1, "C*": 7}, "sunlight_absorbed_by_an_opaque_piece_percent": 66, "daylight_through_a_10_nm_film_percent": 48, "width_of_hyperbolic_range_eV": 0.47, "absorption_of_a_small_sphere_in_water_um2_per_um3": {"400 to 700 nm": 10, "700 to 1350 nm": 7.4}, "mean_interband_ε2_from_800_to_2500_nm": 5.2}, "structure": {"origin_choice": 2, "cell": {"a": 4.141, "c": 9.047}, "sites": [["Ac", "2c", 0.25, 0.25, 0.3546], ["Ir", "2a", 0.75, 0.25, 0], ["As", "2c", 0.25, 0.25, 0.85], ["O", "2b", 0.75, 0.25, 0.5]], "relaxed_in": "r²SCAN", "starting_structure": "a calculated one from the Alexandria database"}, "ground_state": {"method": "r²SCAN", "program": "dft", "energy_above_hull_meV_per_atom": 0, "magnetic_order": "none"}, "notes_on_the_results": {"notes": ["The free electrons' plasma energy is 3.14 eV (3.8 across c and 0.8 along c). The plasmon is given for light polarised across c, where the crystal conducts best. That polarisation's ε₁ first rises through zero at 0.99 eV, but with an ε₂ of 7.7 that is too damped to count as a plasmon. The lowest zero that is sharp, or has little loss, is the plasmon at 14.68 eV.", "Up to 8 eV, the mean ε₂ of the transitions between bands has local peaks of 6.9 at 1.3 eV, 8.4 at 2.5 eV and 13 at 3.6 eV. For light polarised across c, the ε₂ of the transitions between bands first reaches 1 at 0.33 eV. A clear window, in which it stays under 1 just above the plasmon, is looked for only where the plasmon lies under 5 eV.", "Between 0.5 and 5 eV, a small sphere of it in water absorbs with its most prominent peak at 4.00 eV, where its cross-section for each volume is 47 μm² per μm³ and ε is −1.6 + 6.0i for the polarisation that absorbs most. The sphere's plasmon needs ε₁ near −3.5 and a small ε₂.", "From 0.3 eV, the lowest energy that is looked at, to 0.77 eV the crystal is hyperbolic: ε₁ is negative for one polarisation and positive for another, and in both larger in size than ε₂. The loss matters least at 0.38 eV, where ε is −75 + 27i across c and 5.1 + 1.1i along c. Its upper end is set by the negative ε₁, and just beyond it ε is −9.1 + 9.3i across c."]}, "run_times": {"this_property": ["r²SCAN single point with independent-particle optics (8 atoms, 384 k-points, 80 empty bands, k·p interpolation between the k-points): 43 min on 4 vCPUs (Intel Xeon)."]}}